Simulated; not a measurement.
{"formula": "La3Mn2C6", "space_group": "P6_3/m", "property": "relaxed structure and formation energy", "method": {"name": "r²SCAN", "program": "dft", "known_error": "On magnetic metals in our tests, it missed measured formation enthalpies by 0.08 eV per atom and volumes by 2% on average. Its competing phases and elements may have used any of our builds. Put on one zero, their energies agreed within 0.13 meV per atom in nine of ten, but about one magnetic run in fifty ended in another state."}, "notes": ["A learned potential took the relaxation's first steps, and DFT finished it. No distortion of lower symmetry was looked for, except any that an order of spins or orbitals brings, so the crystal may be unstable against one.", "The hull is built from a list of measured and predicted phases of these elements, in the same method. Most of those were relaxed by a learned potential and then loosely by DFT, which in a few left the potential's cell as it was.", "In our tests the cohesive energies of 22 transition metals missed by 0.4 eV per atom on average, and a compound carries its elements' errors in proportion.", "A label such as Mn1 counts that element's sites, in the structure's order.", "Our list of phases has no other structure of this formula, so none was compared.", "r²SCAN can give a metal moments that are too large, or that the real one lacks, and can choose the wrong order."], "caution": "Some of these results are doubtful; see the notes after them.", "structure": {"cell": {"a": 8.446, "c": 5.372}, "sites": [["La", "6h", 0.3912, 0.0735, 0.25], ["Mn", "2b", 0, 0, 0], ["Mn", "2c", "1/3", "2/3", 0.25], ["C", "6h", 0.0377, 0.7886, 0.25], ["C", "6h", 0.1523, 0.7208, 0.25]], "relaxed_in": "r²SCAN", "before_relaxation": {"source": "a guess, made by putting other elements into another crystal's structure, and relaxing or resizing it with learned potentials", "space_group": "P6_3/m", "cell": {"a": 8.383, "c": 5.336}, "sites": [["La", "6h", 0.3885, 0.0764, 0.25], ["Mn", "2b", 0, 0, 0], ["Mn", "2c", "1/3", "2/3", 0.25], ["C", "6h", 0.0442, 0.8052, 0.25], ["C", "6h", 0.147, 0.7207, 0.25]]}}, "values": {"formation_energy_eV_per_atom": -0.286, "energy_above_hull_meV_per_atom": 27, "cohesive_energy_eV_per_atom": 6.1, "band_gap_eV": 0.0, "states_at_fermi_level_per_eV_per_atom": 0.04, "unenhanced_sommerfeld_coefficient_mJ_per_K2_per_mol_of_atoms": 0.1, "density_g_per_cm3": 5.99, "volume_Å3_per_atom": 15.08, "magnetic_order": "antiferromagnetic", "kind_of_order_is_decided_in_this_method": true, "net_moment_μB_per_formula_unit": 0.0, "dimensions_of_bonding": 3, "is_polar": false, "nearest_neighbours_Å": {"C–C": 1.35, "Mn–C": 1.8, "La–C": 2.6}, "neighbours": {"La": "8 C at 2.60 to 2.96 Å, 5 Mn (1 at 3.22, 2 at 3.32 and 2 at 3.51 Å) and 4 La (2 at 3.80 and 2 at 3.92 Å) [2 more C at 3.59 to 3.60 Å]", "Mn1": "6 C at 2.38 Å, 2 Mn at 2.69 Å and 6 La at 3.32 Å [MnC₆ octahedron]", "Mn2": "3 C at 1.80 Å and 9 La (3 at 3.22 and 6 at 3.51 Å)", "C1": "1 C at 1.35 Å, 2 Mn at 2.38 Å and 4 La (1 at 2.60, 1 at 2.74 and 2 at 2.90 Å)", "C2": "1 C at 1.35 Å, 1 Mn at 1.80 Å (C–C–Mn 171°) and 4 La (1 at 2.63, 2 at 2.75 and 1 at 2.96 Å)"}, "lowest_mixture_of_other_formulas": [{"formula": "La11Mn3C18", "space_group": "R-3", "share_of_atoms": 0.741, "formation_energy_eV_per_atom": -0.378, "structure_is_from": "the Materials Project"}, {"formula": "Mn2C", "space_group": "Pnnm", "share_of_atoms": 0.169, "formation_energy_eV_per_atom": -0.077, "structure_is_by_analogy": true}, {"formula": "LaC4", "space_group": "C2/m", "share_of_atoms": 0.091, "formation_energy_eV_per_atom": -0.221, "structure_is_from": "our own calculations"}], "energy_above_that_mixture_meV_per_atom": 27}, "notes_on_the_results": {"notes": ["The states at the Fermi level are averaged over about 0.1 eV. Its bands overlap so little that this average may be what gives it most of them, so they and the Sommerfeld coefficient are only rough.", "Through its 8 C, La shares faces with 4 La and 2 Mn, edges with 4 La and 1 Mn, and corners with 4 La and 4 Mn. Through its 6 C, Mn1 shares faces with 6 La and 2 Mn, and corners with 6 La. Through its 3 C, Mn2 shares edges with 3 La, and corners with 6 La.", "The formation energy is relative to double hcp La, antiferromagnetic δ-Mn (lower in r²SCAN than its usual form) and graphite.", "In its magnetic order, a distortion strains the crystal by up to 0.5% and shifts atoms by up to 0.06 Å, which is averaged out in the structure that is given.", "Any gap is under 0.05 eV, as the valence and conduction bands touch or nearly do. They are at most 0.01 eV apart."]}, "run_times": {"relaxation_and_ground_state": ["The learned potential PET-OMat, first guess at the structure, which DFT may not use (22 atoms): 12 s on 4 vCPUs (AMD EPYC).", "r²SCAN single point (22 atoms, 45 k-points, spin-polarised): 20 s on 4 vCPUs (AMD EPYC).", "r²SCAN single point, 19 runs (spin-polarised): from 11 s (22 atoms, 175 k-points, light settings) to 1.8 min (44 atoms, 144 k-points, light settings) on 16 vCPUs (AMD EPYC), summing to 12 min.", "r²SCAN relaxation, 2 runs (spin-polarised): 46 s (22 atoms, 175 k-points, 11 steps) and 1.8 min (44 atoms, 60 k-points, 7 steps) on 16 vCPUs (AMD EPYC).", "r²SCAN single point, 2 runs (22 atoms, spin-polarised, light settings): 37 s (200 k-points) and 2.5 min (175 k-points) on 16 vCPUs (AMD EPYC).", "r²SCAN single point with band energies, 3 runs (44 atoms, 60 k-points, spin-polarised): from 73 s (bands at 25 k-points) to 1.9 min (bands at 70 k-points) on 16 vCPUs (AMD EPYC), summing to 4.6 min.", "Together these used 5.9 vCPU-hours."]}}